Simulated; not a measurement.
{"formula": "Zr3Mn8In", "space_group": "P3m1", "property": "electric field gradients and quadrupole couplings", "method": {"name": "r²SCAN", "program": "dft", "known_error": "In our tests on 74 crystals, none a known magnet or with a U, 83 quadrupole couplings lay typically 10% from the measured ones, but small ones can be far off, and in four salts with nearly degenerate d orbitals Fe's Mössbauer splittings were mostly 1.6 to 3 times too large."}, "notes": ["The gradients are for atoms at rest. Vzz is the tensor's principal value of largest size. A coupling is the size of eQVzz/h, for the isotope's tabulated quadrupole moment Q (Stone, IAEA, INDC(NDS)-0833, 2021). A site's number counts its element's sites in the structure's order.", "Spin–orbit coupling is left out, which can move the gradients at and beside In. In our tests it moved some heavy elements' by next to nothing, and Bi's in Bi₂Se₃ by over half.", "The remaining notes are on the crystal's structure and ground state.", "A non-collinear magnetic order, of which none was calculated, may be lower.", "r²SCAN can give a metal moments that are too large, or that the real one lacks, and can choose the wrong order.", "r²SCAN's large moments on Mn made several metals' volumes over 5% too large in our tests."], "caution": "Some of these results are doubtful; see the notes after them.", "values": {"sites": {"Zr1": {"Vzz_1e21_V_per_m2": -4.17, "asymmetry": 0.52, "isotope": "91Zr", "quadrupole_coupling_size_MHz": 17.7, "highest_NQR_line_MHz": 5.08}, "Zr2": {"Vzz_1e21_V_per_m2": -1.3, "asymmetry": 0.01, "isotope": "91Zr", "quadrupole_coupling_size_MHz": 5.54, "highest_NQR_line_MHz": 1.66}, "Zr3": {"Vzz_1e21_V_per_m2": -2.9, "asymmetry": 0.34, "isotope": "91Zr", "quadrupole_coupling_size_MHz": 12.3, "highest_NQR_line_MHz": 3.62}, "Mn1": {"Vzz_1e21_V_per_m2": -3.05, "asymmetry": 0.2, "isotope": "55Mn", "quadrupole_coupling_size_MHz": 24.3, "highest_NQR_line_MHz": 7.24}, "Mn2": {"Vzz_1e21_V_per_m2": -4.83, "asymmetry": 0.02, "isotope": "55Mn", "quadrupole_coupling_size_MHz": 38.6, "highest_NQR_line_MHz": 11.6}, "Mn3": {"Vzz_1e21_V_per_m2": 3.58, "asymmetry": 0.14, "isotope": "55Mn", "quadrupole_coupling_size_MHz": 28.6, "highest_NQR_line_MHz": 8.54}, "Mn4": {"Vzz_1e21_V_per_m2": -3.24, "asymmetry": 0.58, "isotope": "55Mn", "quadrupole_coupling_size_MHz": 25.8, "highest_NQR_line_MHz": 7.33}, "In": {"Vzz_1e21_V_per_m2": 4.1, "asymmetry": 0.97, "isotope": "115In", "quadrupole_coupling_size_MHz": 76.6, "highest_NQR_line_MHz": 11.7}}}, "structure": {"cell": {"a": 5.235, "c": 8.35}, "sites": [["Zr", "1a", 0, 0, 0], ["Zr", "1a", 0, 0, 0.3575], ["Zr", "1b", "1/3", "2/3", 0.505], ["Mn", "1c", "2/3", "1/3", 0.4296], ["Mn", "1c", "2/3", "1/3", 0.9325], ["Mn", "3d", 0.4966, 0.5034, 0.186], ["Mn", "3d", 0.8376, 0.1624, 0.6796], ["In", "1b", "1/3", "2/3", 0.8729]], "relaxed_in": "r²SCAN", "starting_structure": "a calculated one, made by putting other elements into a structure from the Materials Project or the Crystallography Open Database and relaxing it with the learned potential PET-OMat"}, "ground_state": {"method": "r²SCAN", "program": "dft", "energy_above_hull_meV_per_atom": 14, "magnetic_order": "antiferromagnetic"}, "notes_on_the_results": {"notes": ["By Löwdin's projections, In's p orbital along the axis of Vzz holds 0.98 electrons, and the two across it 1.01 each on average. These counts move charge from anions to cations, so they compare only between sites with like neighbours, and to about 0.03 electron. In our tests an imbalance of under 0.2 electron followed the gradient poorly.", "At Zr1, Zr2, Zr3, Mn1, Mn2, Mn3 and Mn4, a coarser mesh of k-points may change the gradient by up to a quarter, or by 0.04 × 10²¹ V/m² where it is small.", "The gradients are those of the magnetic state, whose order, uneven filling of the orbitals or slight distortion can give a site a gradient or an asymmetry that the structure's symmetry forbids. Where it makes a site's atoms differ, the largest is given. Vzz runs from +3.07 to +3.58 at Mn3 and from −3.24 to +3.17 at Mn4. An NQR line leaves out the hyperfine field of that order, which would split it.", "Where the asymmetry is near 1, Vzz's sign and axis say little.", "The remaining notes are on the crystal's structure and ground state.", "In its magnetic order, a distortion strains the crystal by up to 1.2% and shifts atoms by up to 0.08 Å, which is averaged out in the structure that is given."]}, "run_times": {"this_property": ["r²SCAN single point with electric field gradients, 2 runs (24 atoms, spin-polarised): 1.9 min (216 k-points) and 6.5 min (480 k-points) on 16 vCPUs (AMD EPYC).", "r²SCAN single point (24 atoms, 216 k-points, spin-polarised): 2.6 min on 16 vCPUs (AMD EPYC).", "Together these used 2.9 vCPU-hours."]}}